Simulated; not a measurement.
{"formula": "Tl2Hg2Se2S", "space_group": "P-1", "property": "relaxed structure and formation energy", "method": {"name": "r²SCAN+rVV10", "program": "our DFT code"}, "notes": ["A learned potential took the relaxation's first steps, and DFT finished it. No distortion of lower symmetry was looked for, except any that an order of spins or orbitals brings, so the crystal may be unstable against one.", "The values with spin–orbit coupling rest on a further run, with no atom moved. All the others leave it out. In our tests on six compounds, our DFT code and VASP differed by 0.01 eV per atom on average in the coupling's effect on the formation energy.", "The hull is built from a list of measured and predicted phases of these elements, in the same method. Most of those were relaxed by a learned potential and then loosely by DFT, which in a few left the potential's cell as it was.", "Without spin–orbit coupling, which lowers free atoms of Tl, Pb, Bi and Po, the cohesive energy is too high.", "Our list of phases has no other structure of this formula, so none was compared.", "Without spin–orbit coupling, a narrow gap in r²SCAN+rVV10 of a compound of Sb, Te, Hg or Tl can be too wide as well as too narrow."], "values": {"formation_energy_eV_per_atom": -0.28, "energy_above_hull_meV_per_atom": 61, "cohesive_energy_eV_per_atom": 2.38, "band_gap_eV": 0.8, "gap_is_direct": false, "least_direct_gap_eV": 1.03, "density_g_per_cm3": 8.47, "volume_Å3_per_atom": 28.01, "magnetic_order": "none", "formation_energy_with_spin_orbit_eV_per_atom": -0.246, "band_gap_with_spin_orbit_eV": 0.77, "least_direct_gap_with_spin_orbit_eV": 1.0, "dimensions_of_bonding": 3, "is_polar": false, "nearest_neighbours_Å": {"Hg–S": 2.55, "Hg–Se": 2.59, "Tl–S": 2.95}, "neighbours": {"Tl": "2 S at 2.95 and 3.11 Å, 3 Se (1 at 3.34, 1 at 3.43 and 1 at 3.50 Å) and 1 Tl at 3.53 Å [1 more Se at 3.78 Å]", "Hg": "1 S at 2.55 Å, 3 Se (1 at 2.59, 1 at 2.64 and 1 at 3.04 Å) and 1 Hg at 3.28 Å [HgSSe₃, with angles of 94 to 124°]", "Se": "3 Hg (1 at 2.59, 1 at 2.64 and 1 at 3.04 Å, the nearest two 114° apart) and 3 Tl (1 at 3.34, 1 at 3.43 and 1 at 3.50 Å)", "S": "2 Hg at 2.55 Å (180° apart) and 4 Tl (2 at 2.95 and 2 at 3.11 Å)"}, "shortest_distances_of_other_pairs_Å": {"Tl–Hg": 3.71}, "lowest_mixture_of_other_formulas": [{"formula": "Tl2Hg3Se4", "space_group": "C2/c", "share_of_atoms": 0.643, "formation_energy_eV_per_atom": -0.333, "structure_is_from": "the Materials Project"}, {"formula": "Tl2Hg3S4", "space_group": "C2/c", "share_of_atoms": 0.214, "formation_energy_eV_per_atom": -0.31, "structure_is_from": "the Materials Project"}, {"formula": "Tl2S", "space_group": "P3", "share_of_atoms": 0.143, "formation_energy_eV_per_atom": -0.418, "structure_is_from": "the Materials Project"}], "energy_above_that_mixture_meV_per_atom": 61}, "structure": {"cell": {"a": 4.374, "b": 7.005, "c": 7.669, "alpha": 59.99, "beta": 75.12, "gamma": 78.89}, "sites": [["Tl", "2i", 0.4037, 0.7709, 0.3137], ["Hg", "2i", 0.2057, 0.7182, 0.8711], ["Se", "2i", 0.2104, 0.3291, 0.2974], ["S", "1a", 0, 0, 0]], "relaxed_in": "r²SCAN+rVV10", "before_relaxation": {"source": "a calculated one from the Alexandria database", "space_group": "P-1", "cell": {"a": 4.368, "b": 7.619, "c": 7.673, "alpha": 61.73, "beta": 73.66, "gamma": 74.52}, "sites": [["Tl", "2i", 0.4565, 0.7626, 0.3028], ["Hg", "2i", 0.2037, 0.715, 0.8796], ["Se", "2i", 0.1819, 0.3591, 0.2845], ["S", "1a", 0, 0, 0]]}}, "notes_on_the_results": {"notes": ["Through its 3 Se and 2 S, Tl shares edges with 5 Tl and 2 Hg, and corners with 2 Tl (Tl–S–Tl 180°) and 9 Hg. Through its 3 Se and 1 S, Hg shares edges with 2 Tl and 2 Hg, and corners with 9 Tl and 3 Hg (Hg–Se/S–Hg 114 to 180°).", "The formation energy is relative to hcp Tl, solid Hg, trigonal Se and orthorhombic S₈.", "No moments survive from a start with parallel spins.", "The band gap is indirect, from a point near k = (−0.11, 0.51, 0.14) to a point near k = (0.01, 0.29, 0.46). The least direct gap lies at a point near k = (0.01, 0.24, 0.46). Here k is in the reciprocal axes of the conventional cell."], "on_the_method": {"known_error": "On compounds with a large volume per atom in our tests, it missed measured formation enthalpies by 0.06 eV per atom and volumes by 1.7% on average. Its competing phases and elements may have used any of our builds. Put on one zero, their energies agreed within 0.13 meV per atom in nine of ten, but about one magnetic run in fifty ended in another state."}}, "run_times": {"relaxation_and_ground_state": ["The learned potential PET-MAD, first guess at the structure, which DFT may not use (7 atoms): 16 s on 4 vCPUs (AMD EPYC).", "Our DFT code, r²SCAN+rVV10 single point, 2 runs (7 atoms): 16 s (72 k-points) and 24 s (54 k-points, spin-polarised) on 4 vCPUs (Intel Xeon).", "Our DFT code, r²SCAN+rVV10 single point (7 atoms, 288 k-points): 12 s on 16 vCPUs (Intel Xeon).", "Our DFT code, r²SCAN+rVV10 relaxation, 3 runs (7 atoms): from 5 s (96 k-points, 2 steps) to 17 s (96 k-points, 11 steps) on 16 vCPUs, summing to 33 s.", "Our DFT code, r²SCAN+rVV10 single point with band energies, 2 runs (7 atoms, 112 k-points): 6 s (bands at 344 k-points) and 13 s (bands at 83 k-points) on 16 vCPUs.", "Our DFT code, r²SCAN+rVV10 single point with band energies (7 atoms, 112 k-points, bands at 30 k-points): 25 s on 4 vCPUs (Intel Xeon).", "Our DFT code, r²SCAN+rVV10+SOC single point with band energies (7 atoms, 72 k-points, bands at 16 k-points): 16 s on 16 vCPUs (Intel Xeon).", "Together these used 27 vCPU-minutes."]}}